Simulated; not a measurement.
{"formula": "SrCaMgP2", "space_group": "Cmc2_1", "property": "refractive index and optical absorption", "method": {"name": "r²SCAN+rVV10 by independent particles, moved to HSE06's gap, without excitons, local fields, phonons or spin–orbit coupling", "program": "dft", "known_error": "In our tests on 54 crystals with direct gaps over 1.2 eV, it missed the refractive index measured below the gap by 3% on average, while Abbe numbers were about a quarter too high, and absorption near the edge was often only half the measured."}, "notes": ["The onsets share the error of HSE06's gap. In our tests on 150 semiconductors to which it gave 1 to 4 eV, HSE06 missed the measured gap by 0.3 eV on average, and was up to about 1 eV too narrow in ionic ones.", "Coordinates of k are in the reciprocal axes of the conventional cell.", "The remaining notes are on the crystal's structure and ground state.", "The gap in r²SCAN+rVV10 is typically 20 to 30% too narrow, by our tests."], "caution": "Some of these results are doubtful; see the notes after them.", "structure": {"cell": {"a": 4.263, "b": 16.576, "c": 6.967}, "sites": [["Sr", "4a", 0, 0.2002, 0], ["Ca", "4a", 0, 0.0303, 0.3127], ["Mg", "4a", 0, 0.4048, 0.1521], ["P", "4a", 0, 0.1683, 0.5574], ["P", "4a", 0, 0.4431, 0.5201]], "relaxed_in": "r²SCAN+rVV10", "starting_structure": "a calculated one from the Open Quantum Materials Database"}, "values": {"refractive_index_at_long_wavelengths": 2.66, "electronic_permittivity": 7.09, "refractive_index_at_589_nm": 3.02, "birefringence_at_long_wavelengths": 0.015, "birefringence_at_589_nm": 0.003, "abbe_number": null, "onset_of_direct_absorption_at_1_per_μm_eV": 2.27, "onset_above_band_gap_eV": 0.51, "onset_of_direct_absorption_at_10_per_μm_eV": 2.94, "direct_absorption_at_589_nm_per_μm": 0.59, "efficiency_of_an_ideal_solar_cell_0.5_μm_thick_by_direct_absorption_percent": 14.0}, "ground_state": {"method": "r²SCAN+rVV10", "program": "dft", "energy_above_hull_meV_per_atom": 0, "magnetic_order": "none"}, "notes_on_the_results": {"notes": ["Every transition is moved up by 0.36 eV, which makes the least direct gap 2.04 eV, as in HSE06. The band gap in HSE06 is 1.76 eV, and without phonons nothing is absorbed between the two.", "The transition across r²SCAN+rVV10's least direct gap, at a point near k = (0, 0.67, 0), is weak: its Kane energy 2|p|²/m is 0.24 eV, as a mean over polarisations (0.00 along a, 0.05 along b and 0.68 along c). The first transition at that point whose mean Kane energy is 1 eV or more lies 0.80 eV higher.", "Some polarisation reaches 1 per μm at 2.06 eV, and at 2.29 eV all of them do, a spread of 0.23 eV. By axis, it is first reached at 2.29 eV along a, 2.29 eV along b and 2.06 eV along c.", "Up to 9 eV, the mean ε₂, smoothed, has a peak of 12 at 4.5 eV.", "Light of 589 nm lies above the direct gap, so the index there is the real part of a complex one, which we haven't tested and which can change fast with the wavelength. The mean index rises by 0.3281 from 656 to 486 nm, for an Abbe number of 6.2, which doesn't count, since the crystal absorbs at or near those wavelengths.", "Sunlight (AM1.5G) offers 20.7 mA/cm² above the band gap of 1.76 eV, of which a film 500 nm thick on a mirror, with no reflection at its front, absorbs 10.5 by direct transitions. With only the radiative loss of a perfect absorber with that gap, a film's efficiency would be 14.0%."]}, "run_times": {"this_property": ["HSE06 single point with band energies (10 atoms, 80 k-points, bands at 2 k-points): 35 s on 16 vCPUs (AMD EPYC).", "r²SCAN+rVV10 single point with independent-particle optics, 2 runs (10 atoms, 80 k-points): 34 s (1 k-point for the optics, 38 empty bands) and 3.9 min (66 empty bands) on 4 vCPUs (AMD EPYC).", "Together these used 27 vCPU-minutes."]}}